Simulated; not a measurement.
{"formula": "Ba2SrTeO6", "space_group": "Fm-3m", "property": "large polarons", "method": {"name": "r²SCAN, by Fröhlich's model and Feynman's solution of it, from the band masses, the Born charges and the vibrations at Γ", "program": "dft", "known_error": "In our tests on six simple semiconductors and halides, the electrons' coupling lay within 20% of the value that follows from measurements in five (listed by Devreese, arXiv:cond-mat/0004497) and was half of it in CuCl (whose measured phonon we took from memory), and holes, edges of d or f bands and compounds of Pb, Bi or Po weren't tested."}, "notes": ["Spin–orbit coupling is left out. Where an edge is made of the levels of Te, other than s levels, it can change that carrier's mass severalfold, and the other values change with the mass.", "Masses are in electron masses, at the polar phonons' energy from each band edge, and α is the Fröhlich coupling. The model leaves out short-range forces, which can trap a carrier whatever its α.", "The remaining notes are on the crystal's structure and ground state.", "The gap in r²SCAN is typically 20 to 30% too narrow, by our tests."], "caution": "Some of these results are doubtful; see the notes after them.", "structure": {"cell": {"a": 8.605}, "sites": [["Ba", "8c", 0.25, 0.25, 0.25], ["Sr", "4a", 0, 0, 0], ["Te", "4b", 0.5, 0.5, 0.5], ["O", "24e", 0.2761, 0, 0]], "relaxed_in": "r²SCAN", "starting_structure": "a calculated one from the Open Quantum Materials Database"}, "values": {"electron_frohlich_coupling": null, "electron_polaron_binding_meV": null, "electron_polaron_mass_m_e": null, "hole_frohlich_coupling": null, "hole_polaron_binding_meV": null, "hole_polaron_mass_m_e": null, "mean_longitudinal_polar_phonon_meV": null}, "ground_state": {"method": "r²SCAN", "program": "dft", "energy_above_hull_meV_per_atom": 8, "magnetic_order": "none"}, "notes_on_the_results": {"notes": ["A vibration at Γ is imaginary, at 102i cm⁻¹, so the crystal would distort. That vibration's kinetic energy is 100% O.", "ε∞ is 3.63. What follows is for the undistorted crystal, and leaves out any vibration that stays imaginary with the long wave's own field. By the others, 1/ε∞ − 1/ε₀, as a mean over directions, is 0.233. The longitudinal polar modes that screen most lie between 16 and 91 meV. One mean stands for them only roughly. Of all this, only ε∞ counts as a value.", "Electrons, at Γ: the conductivity mass is 0.44, and α uses ⟨√m⟩² = 0.44. Summed over the polar modes, α is 2.86, and with a mean phonon of 43 meV the length √(ħ/2mω) is 14.2 Å. The polaron is bound by 129 meV, and its mass is 0.79. None of these numbers for the electrons counts as a value, since the crystal would distort.", "Holes, at Γ: the conductivity mass is 2.5, and α uses ⟨√m⟩² = 2.6, over 3 bands. Summed over the polar modes, α is 6.98, and with a mean phonon of 43 meV the length √(ħ/2mω) is 5.8 Å. The polaron is bound by 351 meV, and its mass is 50. The bands' mixing, which is left out, would make the polaron heavier. By direction and band, the masses run from about 1.3 to 18 or more, so one mass stands for them only roughly. The polaron's binding and mass are unsure, since so strongly coupled a carrier may well trap itself and hop, which a large polaron's model doesn't describe. None of these numbers for the holes counts as a value, since the crystal would distort.", "The remaining notes are on the crystal's structure and ground state.", "The crystal lies 8 meV per atom above another structure of this formula, one from the Materials Project in space group R-3."]}, "run_times": {"this_property": ["r²SCAN DFPT Γ-point phonons, permittivity and Born charges with their ground state (10 atoms, 4×4×4 k-mesh, further k-points of its own for the field's response): 43 s on 4 vCPUs (Intel Xeon).", "r²SCAN single point with band energies (10 atoms, 4×4×4 k-mesh, bands at 49 k-points): 9 s on 4 vCPUs (Intel Xeon).", "Together these used 3.5 vCPU-minutes."]}}